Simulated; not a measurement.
{"formula": "Cu2ZnB2O6", "space_group": "P2_1/c", "property": "relaxed structure and formation energy", "method": {"name": "r²SCAN", "program": "dft", "known_error": "On oxides and halides in our tests, it missed measured formation enthalpies by 0.07 eV per atom and volumes by 1% on average. Its competing phases and elements may have used any of our builds. Put on one zero, their energies agreed within 0.13 meV per atom in nine of ten, but about one magnetic run in fifty ended in another state."}, "notes": ["The hull is built from a list of measured and predicted phases of these elements, in the same method. Most of those were relaxed by a learned potential and then loosely by DFT, which in a few left the potential's cell as it was.", "In our tests the cohesive energies of 22 transition metals missed by 0.4 eV per atom on average, and a compound carries its elements' errors in proportion.", "A label such as Cu1 counts that element's sites, in the structure's order.", "The formation energy is relative to fcc Cu, hcp Zn, α-rhombohedral B and O₂ molecules.", "Our list of phases has no other structure of this formula, so none was compared.", "The relaxed crystal is itself among the listed phases, one from the Materials Project.", "r²SCAN can choose the wrong magnetic order, or give one to a crystal that really has none."], "caution": "Some of these results are doubtful; see the notes after them.", "structure": {"cell": {"a": 3.284, "b": 14.832, "c": 9.229, "beta": 96}, "sites": [["Cu", "4e", 0.1531, 0.2393, 0.1243], ["Cu", "4e", 0.1958, 0.0437, 0.6367], ["Zn", "4e", 0.2725, 0.6387, 0.6353], ["B", "4e", 0.3141, 0.6521, 0.0958], ["B", "4e", 0.3382, 0.079, 0.166], ["O", "4e", 0.1367, 0.1156, 0.0443], ["O", "4e", 0.1733, 0.573, 0.037], ["O", "4e", 0.1919, 0.1561, 0.7376], ["O", "4e", 0.2684, 0.7336, 0.0305], ["O", "4e", 0.4026, 0.507, 0.704], ["O", "4e", 0.4764, 0.1512, 0.2632]], "relaxed_in": "r²SCAN", "before_relaxation": {"source": "a calculated one from the Materials Cloud three-dimensional crystals database, as copied in the data set Massive Atomic Diversity", "space_group": "P2_1/c", "cell": {"a": 3.29, "b": 14.86, "c": 9.251, "beta": 96.67}, "sites": [["Cu", "4e", 0.1549, 0.2385, 0.128], ["Cu", "4e", 0.2013, 0.0446, 0.6399], ["Zn", "4e", 0.2603, 0.6407, 0.6355], ["B", "4e", 0.3086, 0.6506, 0.0943], ["B", "4e", 0.3354, 0.0781, 0.1665], ["O", "4e", 0.124, 0.1154, 0.0464], ["O", "4e", 0.1653, 0.5704, 0.0358], ["O", "4e", 0.2004, 0.1564, 0.7388], ["O", "4e", 0.2561, 0.7324, 0.0304], ["O", "4e", 0.4095, 0.5085, 0.7006], ["O", "4e", 0.4713, 0.1492, 0.2657]]}}, "values": {"formation_energy_eV_per_atom": -1.728, "energy_above_hull_meV_per_atom": 56, "cohesive_energy_eV_per_atom": 5.25, "band_gap_eV": 1.57, "gap_is_direct": true, "least_direct_gap_eV": 1.57, "density_g_per_cm3": 4.61, "volume_Å3_per_atom": 10.16, "magnetic_order": "antiferromagnetic", "kind_of_order_is_decided_in_this_method": true, "net_moment_μB_per_formula_unit": 0.0, "dimensions_of_bonding": 3, "is_polar": false, "nearest_neighbours_Å": {"B–O": 1.33, "Cu–O": 1.87, "Zn–O": 2.03}, "neighbours": {"Cu1 and Cu2": "5 O (4 at 1.87 to 2.05 and 1 at 2.53 to 2.63 Å) [more O from 2.78 Å]", "Zn": "6 O (5 at 2.03 to 2.13 and 1 at 2.70 Å) [ZnO₆ octahedron, uneven bonds, angles 75 to 108°]", "B1 and B2": "3 O at 1.33 to 1.44 Å", "O1": "1 B at 1.36 Å, 1 Cu at 1.98 Å and 2 Zn at 2.05 and 2.70 Å", "O2": "1 B at 1.35 Å and 2 Cu at 1.96 Å", "O3": "2 Cu at 1.87 and 1.91 Å and 2 Zn at 2.03 Å", "O4 and O5": "1 B at 1.33 to 1.35 Å, 2 Cu (1 at 1.93 to 1.95 and 1 at 2.53 to 2.63 Å) and 1 Zn at 2.08 to 2.13 Å", "O6": "2 B at 1.41 and 1.44 Å (132° apart) and 1 Cu at 2.05 Å"}, "shortest_distances_of_other_pairs_Å": {"Cu–B": 2.47, "Cu–Zn": 2.95, "Cu–Cu": 3.0, "Zn–Zn": 3.28}, "lowest_mixture_of_other_formulas": [{"formula": "Zn4B6O13", "space_group": "I-43m", "share_of_atoms": 0.523, "formation_energy_eV_per_atom": -2.308, "structure_is_from": "the Materials Project"}, {"formula": "CuO", "space_group": "C2/c", "share_of_atoms": 0.318, "formation_energy_eV_per_atom": -0.771, "structure_is_from": "the Materials Project"}, {"formula": "CuB2O4", "space_group": "I-42d", "share_of_atoms": 0.159, "formation_energy_eV_per_atom": -2.092, "structure_is_from": "the Materials Project"}], "energy_above_that_mixture_meV_per_atom": 56}, "notes_on_the_results": {"notes": ["DFT reaches this structure both by itself and after a learned potential has taken the relaxation's first steps. No distortion of lower symmetry was looked for, except any that an order of spins or orbitals brings, so the crystal may be unstable against one.", "Through its 5 O, Cu1 shares edges with 2 Zn and 1 B, and corners with 3 Cu (Cu–O–Cu 94 to 117°), 2 Zn and 3 B. Through its 5 O, Cu2 shares edges with 1 Cu and 2 Zn, and corners with 3 Cu (Cu–O–Cu 90 to 117°) and 4 B. Through its 6 O, Zn shares edges with 4 Cu and 2 Zn, and corners with 2 Cu and 4 B. Through its 3 O, B1 shares corners with 5 Cu, 1 Zn and 1 B (B–O–B 132°). Through its 3 O, B2 shares an edge with 1 Cu, and corners with 2 Cu, 3 Zn and 1 B (B–O–B 132°).", "The band gap is direct, at the zone-boundary point k = (0.5, 0, 0). Here k is in the reciprocal axes of the conventional cell.", "Without a U, the gap in r²SCAN of a compound with moments on an open d shell can be several times too narrow."]}, "run_times": {"relaxation_and_ground_state": ["The learned potential PET-MAD, first guess at the structure, which DFT may not use (44 atoms): 23 s on 4 vCPUs (AMD EPYC).", "r²SCAN single point, 53 runs (spin-polarised): from 12 s (44 atoms, 20 k-points, light settings) to 78 s (44 atoms, 96 k-points) on 16 vCPUs (AMD EPYC), summing to 21 min.", "r²SCAN single point (44 atoms, 20 k-points, light settings): 24 s on 4 vCPUs (AMD EPYC).", "r²SCAN relaxation, 4 runs (44 atoms, spin-polarised): from 32 s (16 k-points, 5 steps) to 63 s (20 k-points, 5 steps) on 16 vCPUs (AMD EPYC), summing to 3.2 min.", "r²SCAN single point with band energies, 2 runs (44 atoms, 96 k-points, spin-polarised): 2.2 min (bands at 40 k-points) and 2.4 min (bands at 63 k-points) on 16 vCPUs (AMD EPYC).", "Together these used 7.8 vCPU-hours."]}}